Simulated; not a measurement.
{"formula": "FrUSe2", "space_group": "P6_3/mmc", "property": "band gap", "method": {"name": "HSE06, without phonons or spin–orbit coupling", "program": "dft", "known_error": "We have no test on such magnets, and in our tests on four magnetic dioxides of actinides HSE06 missed the measured gap by 0.3 eV on average."}, "notes": ["HSE06 with spin–orbit coupling isn't set up here for magnets.", "Spin–orbit coupling, which is left out, splits a partly filled f shell, and may change this gap markedly.", "The remaining notes are on the crystal's structure and ground state.", "Nearly all the compounds of Fr from which the hull is built are copies of like elements' compounds, so a missing competing phase is likelier than usual.", "A partly filled 5f shell has several states in r²SCAN, and a calculation can end in one that is up to 0.1 eV per atom above the lowest, with another gap and another ranking of the magnetic orders. In our tests, r²SCAN's volumes for metals with moments on uranium ran from 4% too small to 7% too large.", "DFT can miss strong correlation in the 5f bands of uranium, so the real states at the Fermi level may be quite different.", "r²SCAN+rVV10 can give a metal moments that are too large, or that the real one lacks, and can choose the wrong order."], "caution": "Some of these results are doubtful; see the notes after them.", "values": {"band_gap_eV": 0.6, "gap_type": "direct", "valence_top_at": "M", "conduction_bottom_at": "M", "least_direct_gap_eV": 0.6, "band_gap_with_spin_orbit_eV": null}, "structure": {"cell": {"a": 4.313, "c": 17.114}, "sites": [["Fr", "2c", "1/3", "2/3", 0.25], ["U", "2a", 0, 0, 0], ["Se", "4f", "1/3", "2/3", 0.5944]], "relaxed_in": "r²SCAN+rVV10", "starting_structure": "a guess, made by putting other elements into another crystal's structure, with its cell estimated from like compounds, by learned potentials and a fit to DFT's volumes"}, "ground_state": {"method": "r²SCAN+rVV10", "program": "dft", "energy_above_hull_meV_per_atom": 0, "band_gap_eV": 0.0, "band_gap_with_spin_orbit_eV": 0.0, "magnetic_order": "ferromagnetic", "kind_of_order_is_decided_in_this_method": false}, "notes_on_the_results": {"notes": ["Both edges belong to the majority spin.", "HSE06's state is the lower of two that were found with the d or f orbitals filled differently, by 7 meV per atom.", "The structure was relaxed as a metal's, since r²SCAN+rVV10 leaves it no gap.", "The remaining notes are on the crystal's structure and ground state.", "The ground state's moments on uranium are the spins alone, without the orbital moments that spin–orbit coupling brings. The real moments on uranium, and their order, may be quite different, and in many such metals they vanish.", "The magnetic order is undecided, since the states that were compared may fill their orbitals differently.", "An earlier run with moments ended about 41 meV per atom below the ground state that is given, in a state of the electrons that the final runs didn't find again. So the crystal's energy is probably too high by about that, and the differences between its magnetic orders are in doubt.", "The ground state's bands, in r²SCAN+rVV10, touch or overlap only slightly, and that functional can close a real gap.", "Spin–orbit coupling takes the ground state's density of states at the Fermi level from 0.10 to 0.13 per eV per atom."]}, "run_times": {"this_property": ["HSE06 single point with band energies, 3 runs (8 atoms, 72 k-points, spin-polarised): from 8.9 min (bands at 4 k-points) to 15 min (bands at 10 k-points) on 32 vCPUs (Intel Xeon), summing to 37 min.", "PBEsol+U single point, 2 runs (8 atoms, 16 k-points, spin-polarised): 12 to 27 s each on 4 vCPUs (Intel Xeon).", "PBEsol+U search for the lowest filling of the orbitals (8 atoms, 16 k-points, spin-polarised, light settings): 79 s on 4 vCPUs (Intel Xeon).", "Together these used 20 vCPU-hours."]}}